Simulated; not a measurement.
{"formula": "CaLaC4", "space_group": "C2/m", "property": "optical response and colour of a metal", "method": {"name": "r²SCAN", "program": "dft", "known_error": "In our tests on 21 metals, its reflectance near 633 nm missed the measured one by 4 percentage points in the median, but by 19 to 28 in copper, TiN and AuAl₂, and in an earlier test by 38 in VN."}, "notes": ["The spectrum is that of independent particles, without local fields or spin–orbit coupling. The free electrons' damping isn't calculated, but taken as 0.1 eV. The transitions between bands are smeared by 0.1 eV, and their lifetimes, which would smooth peaks and dips, are left out.", "A reflectance is a flat surface's at normal incidence, and the colour is that of its mirror reflection in daylight. They and ε are means over polarisations. The film is free-standing and has that mean ε, and the sunlight is AM1.5G. The sphere is far smaller than the wavelength, and a value for a range is a mean over photon energy. The dip is the lowest clear local minimum from 390 to 750 nm, and its place is only rough.", "r²SCAN misplaces the f levels of La, so the transitions from or to them are unreliable.", "The lowest plasmon is taken as the first energy at which ε₁ rises through zero with an ε₂ under 2, or under 5 if that zero is sharp. The strongest peak of energy loss can lie far higher."], "structure": {"cell": {"a": 7.573, "b": 3.92, "c": 7.541, "beta": 117.96}, "sites": [["Ca", "2a", 0, 0, 0], ["La", "2d", 0, 0.5, 0.5], ["C", "4i", 0.1971, 0, 0.8041], ["C", "4i", 0.2963, 0, 0.7069]], "relaxed_in": "r²SCAN", "starting_structure": "a calculated one, made by putting other elements into a structure from the Materials Project or the Crystallography Open Database and relaxing it with the learned potential PET-OMat"}, "values": {"unscreened_plasma_energy_of_free_electrons_eV": 3.93, "least_unscreened_plasma_energy_over_polarisations_eV": 3.06, "polarisation_of_plasmon_and_onset": "in the direction in which the crystal conducts best", "lowest_plasmon_eV": 2.19, "interband_onset_eV": null, "width_of_clear_window_above_plasmon_eV": 0.46, "reflectance_percent": {"450 nm": 8, "550 nm": 5, "633 nm": 43, "650 nm": 53}, "permittivity_at_633_nm": {"ε1": -0.75, "ε2": 0.55}, "dip_in_reflectance": {"wavelength_nm": 520, "reflectance_percent": 1}, "interband_ε2": {"0.5 eV": 3.2, "0.75 eV": 18, "1 eV": 4.1, "1.25 eV": 1.7, "1.5 eV": 0.9, "2 eV": 0.32, "3 eV": 1.1, "5 eV": 2.8}, "plasmonic_quality_−ε1/ε2_at_633_nm": 1.4, "colour_CIELAB": {"L*": 42, "a*": 48, "b*": 16, "C*": 51}, "sunlight_absorbed_by_an_opaque_piece_percent": 47, "daylight_through_a_10_nm_film_percent": 95, "width_of_hyperbolic_range_eV": 0.1, "absorption_of_a_small_sphere_in_water_um2_per_um3": {"400 to 700 nm": 13, "700 to 1350 nm": 38}, "mean_interband_ε2_from_800_to_2500_nm": 6.5}, "ground_state": {"method": "r²SCAN", "program": "dft", "energy_above_hull_meV_per_atom": 70, "magnetic_order": "none"}, "notes_on_the_results": {"notes": ["The free electrons' plasma energy is 3.93 eV (4.7 at 10° from a, 3.9 along b and 3.1 at 38° from c). The plasmon is given for light polarised in the direction in which the crystal conducts best. With the transitions between bands, the lowest plasmon lies at 2.19 eV, where that polarisation's ε₁ rises through zero and ε₂, with the free electrons' part, is 0.38.", "Up to 8 eV, the mean ε₂ of the transitions between bands has a local peak of 21 at 0.7 eV. For light polarised in the direction in which the crystal conducts best, the ε₂ of the transitions between bands is already over 1 at 0.3 eV, the lowest energy that is looked at, so no onset is given. But it falls under 1 higher up. Counting only energies below 5 eV, it stays there longest from 1.18 eV, and that stretch ends at 2.65 eV. It stays under 1 from the plasmon up to 2.65 eV, which is a clear window of 0.46 eV.", "At 633 nm, by axis, ε is −2.0 + 0.71i at 23° from c, −0.20 + 0.53i at 51° from a and −0.09 + 0.40i along b. Depending on the polarisation, the reflectance runs from 27 to 72%, a contrast of 44 points by the unrounded values.", "Between 0.5 and 5 eV, a small sphere of it in water absorbs with its most prominent peak at 1.52 eV, where its cross-section for each volume is 108 μm² per μm³ and ε is −3.3 + 0.88i for the polarisation that absorbs most. The sphere's plasmon needs ε₁ near −3.5 and a small ε₂.", "From 2.05 eV to 2.15 eV the crystal is hyperbolic: ε₁ is negative for one polarisation and positive for another, and in both larger in size than ε₂. The loss matters least at 2.09 eV, where ε is −0.95 + 0.56i at 23° from c and 0.56 + 0.35i along b. Its lower end is set by the positive ε₁, and just beyond it ε is 0.33 + 0.37i along b. Its upper end is set by the negative ε₁, and just beyond it ε is −0.46 + 0.49i at 23° from c."]}, "run_times": {"this_property": ["r²SCAN single point with independent-particle optics (6 atoms, 576 k-points, 288-point k-mesh for the optics, 68 bands, k·p interpolation between the k-points): 45 s on 4 vCPUs (AMD EPYC)."]}}